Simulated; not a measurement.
{"film": "amorphous SiOₓ with x = 1.5", "guest": "Ti", "charge": "0", "method": "Plane-wave PAW DFT in our DFT code, at Γ, in fixed periodic cells with one added atom of the guest. Many starts were proposed by a learned potential, and r²SCAN found every structure here, with a cutoff of 330 eV, coarse grids and a held total spin. Energies are single points at those structures, with a free spin and the program's search for lower electronic states, in r²SCAN, r²SCAN+rVV10 and PBEsol at 570 eV, and in HSE06 and DD-PBE0 at 510 eV. (The cutoffs are smooth, and the program's warnings quote their upper ends, 10% higher.) Another method may prefer another site, spin or path than r²SCAN's. DD-PBE0 is PBE0 with 1/ε∞ of exact exchange, here 0.39. A full shell with a wide gap was tested for a magnetic state only in r²SCAN. There is no spin–orbit coupling, and no thermal or zero-point term. A cell's highest filled and lowest empty Kohn–Sham levels are given where they lie at the guest, shifted for its images, which can put them outside the gap.", "cells": "The film is modelled by 5 periodic cells, with no surface, which were chosen from 12 for a low energy and a wide gap. Each was built from chosen groups, with no dangling bond, by Wooten, Winer and Weaire's bond switching on our own rough springs, at a chosen 2.2 g/cm³, so its chemistry is assumed, and a deposited film has more defects. The learned potential PET-MAD-S 1.6 then relaxed each, with or without a brief anneal, and kept whichever of 60 or more local disturbances lowered it, and r²SCAN+rVV10 relaxed it to zero stress. This record uses 2 of them.", "check_against_measurements": "This film and charge haven't been checked. In the method's main check, which it missed, singly charged ions' barriers in SiO₂ and As₂Se₃ were about a quarter too low. Six looser comparisons were from 56% too low to 31% too high, and four disputed or doubtful measurements were missed by factors of 2 to 9.", "known_errors": "Cells' barriers scatter by a median 21% of their mean. A missed chain leaves a barrier too high, and a missed site too low. Searched twice as hard from another seed, 11 barriers under 2.8 eV moved by a mean of 7% (37% at worst). Higher ones are usually too high: 11 moved by a mean of 12% (39% at worst), mostly downwards. The RPA, at r²SCAN's structures, differed from 113 full shells' barriers by a mean of 4%, and VASP's r²SCAN from 14 barriers by 1%. In cells four times as large, 9 barriers at charge +1 moved by a mean of 1.4%, and 3 other saddles weren't found again. Real films have rarer and deeper traps, and other defects, than a few small cells do.", "film_alone": {"atoms_in_a_cell": {"Si": 44, "O": 66}, "density_g_per_cm3": 2.22, "r²SCAN_permittivity_at_Γ_as_a_median_of_three_cells": {"static": 4.45, "optical": 2.58}, "gap_at_Γ_eV": {"r²SCAN": 3.25, "r²SCAN+rVV10": 3.2, "PBEsol": 2.83, "HSE06": 4.02, "DD-PBE0": 5.84}}, "definitions": "A cell's barrier is the highest top on the lowest chain of hops found that takes the guest from its lowest site to a site at least 10 Å away, and counts from the lowest site. The search, in r²SCAN, pulled the guest from the low sites in many directions, ran elastic bands between some of them, converged the saddles that mattered, and relaxed to both sides of each. The other methods were run only at the first site and r²SCAN's one or two highest tops, so they can miss their own highest. It's that atom's own barrier, with no field and no other defect. The charge is the whole cell's, and the barrier has no correction for its images. The film's strain energy is that of its atoms as they stand, with the guest taken away, over the untouched film. Its lasting change compares the last site with the first, each emptied and relaxed. Two of the film's atoms count as bonded up to 0.33 Å over their covalent radii's sum, unless both are Si, Ge, B or P and they share two or more N, O or C neighbours. A bond is listed as broken or made only if their distance also changes by over 0.5 Å, and a metal's contacts with metals, Si or Ge aren't listed.", "this_charge's_mean_energy_over_the_stablest_at_mid-gap_eV": {"r²SCAN": 0.0, "HSE06": 0.08}, "mean_barrier_eV": {"r²SCAN": 2.25, "r²SCAN+rVV10": 2.23, "PBEsol": 2.39, "HSE06": 2.36, "DD-PBE0": 2.42}, "methods_spread_percent_of_r²SCAN's": 8, "methods_agree_on_the_cells'_order": true, "rates": {"about": "log₁₀ of the rate a second of such a move, from each method's mean barrier, with an assumed prefactor of 10¹³ a second, no field, and the film and the charge unchanged. An error of 0.2 eV is 1.5 powers of ten at 400 °C.", "100 °C": {"r²SCAN": -17.4, "r²SCAN+rVV10": -17.1, "PBEsol": -19.3, "HSE06": -18.9, "DD-PBE0": -19.7, "r²SCAN's_slowest_and_fastest_cells": [-20.0, -14.8]}, "400 °C": {"r²SCAN": -3.8, "r²SCAN+rVV10": -3.7, "PBEsol": -4.9, "HSE06": -4.7, "DD-PBE0": -5.1, "r²SCAN's_slowest_and_fastest_cells": [-5.3, -2.4]}}, "by_cell": {"cell 1": {"search": "9 paths that a learned potential proposed, 186 pulls (24 of them drawing together atoms of the film that had lost a bond) and 16 bands met 180 sites and 36 converged saddles, in 11,936 force calls, of which the last 4,147 gained little or nothing.", "barrier_eV": {"r²SCAN": 2.06, "r²SCAN+rVV10": 2.05, "PBEsol": 2.1, "HSE06": 2.19, "DD-PBE0": 2.27}, "r²SCAN": {"lowest_site": {"film's_bonds_changed": {"broken": {"Si–Si": 1, "Si–O": 2}, "made": {"Si–O": 1, "Si–Si": 1}}, "neighbours_Å": "O 1.87, O 2.23, O 2.35, Si 2.54, O 2.78", "cell's_moment_μB": 2.0, "guest's_Hirshfeld_moment_μB": 1.69, "highest_filled_level": {"over_the_film's_valence_edge_eV": 2.45, "share_on_the_guest": 0.74}, "film's_strain_energy_eV": 3.77, "atoms_within_3.6_Å_of_the_guest_xyz": "O 0.53 1.78 -0.22; O -0.32 -1.94 1.05; O -1.61 -1.42 -0.96; Si 2.21 0.12 -1.25; O -2.63 0.85 -0.30; Si -1.39 -2.76 0.02; Si -2.79 -0.36 -1.38; Si 0.68 3.33 0.04; Si 3.44 -0.03 0.60; O 2.90 1.15 1.63; Si 0.29 -2.41 2.55"}, "highest_top": {"distance_from_the_lowest_site_Å": 8.3, "film's_bonds_changed_since_then": {"made": {"Si–O": 1}}, "neighbours_Å": "O 2.20, O 2.24, O 2.24, O 2.26", "cell's_moment_μB": 2.0, "guest's_Hirshfeld_moment_μB": 2.2, "film's_strain_energy_eV": 0.57, "atoms_within_3.6_Å_of_the_guest_xyz": "O -0.02 -1.19 -1.85; O 0.27 -2.18 0.43; O 2.11 0.73 0.25; O 0.31 1.10 1.95; Si -0.86 -1.77 1.68; Si 1.59 1.87 1.35; O -2.22 -1.63 0.76; Si -0.04 -2.68 -1.09; Si -0.57 0.15 3.03; O 0.98 3.10 0.54; Si 3.41 -0.27 0.05; O -0.20 2.91 -1.82; Si -0.29 -0.73 -3.45"}, "hops": [{"top_eV": 1.75, "top_is": "the highest point of a pull or a band, as no saddle converged", "neighbours_at_the_top_Å": "O 1.91, O 2.08, O 2.35, Si 3.23", "next_site_eV": 0.19, "neighbours_there_Å": "O 1.85, O 2.23, O 2.35, O 2.35, Si 2.65", "guest_moves_Å": 3.3, "film's_largest_move_Å": 1.7}, {"top_eV": 1.76, "top_is": "the highest point of a pull or a band, as no saddle converged", "neighbours_at_the_top_Å": "O 1.86, O 2.18, O 2.32, O 2.44, Si 2.44, Si 2.44", "next_site_eV": 0.68, "neighbours_there_Å": "O 1.88, O 2.03, O 2.23, Si 2.73", "guest_moves_Å": 2.7, "film's_largest_move_Å": 1.5, "lesser_sites_passed": 2}, {"top_eV": 1.84, "neighbours_at_the_top_Å": "O 2.07, O 2.12, O 2.21", "next_site_eV": 1.69, "neighbours_there_Å": "O 2.12, O 2.24, O 2.24", "guest_moves_Å": 1.0, "film's_largest_move_Å": 1.3}, {"top_eV": 1.94, "neighbours_at_the_top_Å": "O 2.13, O 2.23, O 2.44, O 2.78, O 2.80", "next_site_eV": 1.73, "neighbours_there_Å": "O 2.15, O 2.26, O 2.29, O 2.37", "guest_moves_Å": 1.2, "film's_largest_move_Å": 0.2}, {"top_eV": 2.06, "neighbours_at_the_top_Å": "O 2.20, O 2.24, O 2.24, O 2.26", "next_site_eV": 1.0, "neighbours_there_Å": "O 1.91, O 2.17, O 2.28, Si 2.52, O 2.58", "guest_moves_Å": 4.0, "film's_largest_move_Å": 1.0, "lesser_sites_passed": 3}], "film's_bonds_changed_at_the_end": {"broken": {"Si–O": 1}, "made": {"Si–O": 1}}, "lasting_change_in_the_film_eV": 0.0}}, "cell 2": {"search": "12 paths that a learned potential proposed, 131 pulls (19 of them drawing together atoms of the film that had lost a bond) and 10 bands met 152 sites and 42 converged saddles, in 10,311 force calls, of which the last 3,761 gained little or nothing.", "barrier_eV": {"r²SCAN": 2.44, "r²SCAN+rVV10": 2.41, "PBEsol": 2.69, "HSE06": 2.53, "DD-PBE0": 2.56}, "r²SCAN": {"lowest_site": {"film's_bonds_changed": {"broken": {"Si–O": 1}}, "neighbours_Å": "O 1.85, O 2.19, O 2.42, O 2.53, Si 2.63", "cell's_moment_μB": 2.0, "guest's_Hirshfeld_moment_μB": 1.57, "highest_filled_level": {"over_the_film's_valence_edge_eV": 1.58, "share_on_the_guest": 0.76}, "lowest_empty_level": {"over_the_film's_valence_edge_eV": 2.88, "share_on_the_guest": 0.55}, "film's_strain_energy_eV": 5.15, "atoms_within_3.6_Å_of_the_guest_xyz": "O 1.48 -0.13 1.10; O 0.57 -0.61 -2.03; O -2.24 -0.42 -0.80; O 1.26 1.70 -1.37; Si -1.13 -1.83 1.52; Si -1.87 -2.09 -0.60; Si 0.18 -2.25 -1.77; Si 1.24 0.73 -2.70; Si 1.80 0.36 2.60; O 1.33 -2.96 -0.84; Si -3.32 0.57 -0.04; O -2.70 2.05 -0.25; O 1.53 3.08 0.81; Si 1.22 3.23 -0.75"}, "highest_top": {"distance_from_the_lowest_site_Å": 2.8, "film's_bonds_changed_since_then": {"broken": {"Si–O": 1}, "made": {"Si–O": 1}}, "neighbours_Å": "O 2.05, O 2.15, O 2.21, O 2.22, O 2.25", "cell's_moment_μB": 2.0, "guest's_Hirshfeld_moment_μB": 1.45, "lowest_empty_level": {"over_the_film's_valence_edge_eV": 2.75, "share_on_the_guest": 0.76}, "film's_strain_energy_eV": 4.71, "atoms_within_3.6_Å_of_the_guest_xyz": "O 1.50 -0.35 -1.36; O -0.56 0.85 -1.89; O 1.10 1.81 0.63; O -1.31 0.55 1.70; O -0.85 -1.80 1.07; Si -2.12 1.78 0.65; Si -1.96 -0.90 1.98; Si -2.17 1.26 -1.57; Si 2.81 -0.89 -0.62; Si -0.16 2.97 0.68; O 3.11 0.11 0.64; Si 0.54 0.87 -3.13; Si 2.68 1.59 1.12; O 2.57 -2.36 0.02; O -2.97 -0.10 -2.02"}, "hops": [{"top_eV": 1.58, "neighbours_at_the_top_Å": "O 1.88, O 2.27, O 2.28, O 2.55, O 2.69, Si 3.20", "next_site_eV": 1.08, "neighbours_there_Å": "O 1.96, O 2.20, O 2.54, O 2.54, O 2.57, Si 2.61", "guest_moves_Å": 2.7, "film's_largest_move_Å": 1.1, "lesser_sites_passed": 2}, {"top_eV": 2.44, "neighbours_at_the_top_Å": "O 2.05, O 2.15, O 2.21, O 2.22, O 2.25", "next_site_eV": 1.13, "neighbours_there_Å": "O 1.83, O 1.85, O 2.11, Si 2.57", "guest_moves_Å": 4.7, "film's_largest_move_Å": 1.7, "lesser_sites_passed": 5}, {"top_eV": 2.32, "neighbours_at_the_top_Å": "O 1.85, O 1.88, Si 2.52, O 2.60, Si 2.64, O 2.80", "next_site_eV": 0.91, "neighbours_there_Å": "O 1.88, O 2.10, O 2.12, O 2.48, O 2.64, Si 2.88", "guest_moves_Å": 2.1, "film's_largest_move_Å": 1.6}, {"top_eV": 1.64, "neighbours_at_the_top_Å": "O 1.86, O 2.19, O 2.22, Si 2.51, O 2.55, Si 2.79", "next_site_eV": 1.16, "neighbours_there_Å": "O 1.90, O 2.08, O 2.20, O 2.41, Si 2.49, Si 2.58", "guest_moves_Å": 1.8, "film's_largest_move_Å": 0.6, "lesser_sites_passed": 1}, {"top_eV": 2.14, "neighbours_at_the_top_Å": "O 1.81, O 2.04, O 2.17, O 2.17, Si 2.36, Si 2.89", "next_site_eV": 1.05, "neighbours_there_Å": "O 1.85, O 2.30, Si 2.63, O 2.66, Si 3.14", "guest_moves_Å": 2.9, "film's_largest_move_Å": 1.8, "lesser_sites_passed": 6}, {"top_eV": 2.41, "neighbours_at_the_top_Å": "O 2.29, O 2.32, O 2.41", "next_site_eV": 1.44, "neighbours_there_Å": "O 2.17, O 2.19, Si 2.48, O 2.56", "guest_moves_Å": 5.9, "film's_largest_move_Å": 1.3, "lesser_sites_passed": 3}], "film's_bonds_changed_at_the_end": {"made": {"Si–O": 1}}, "lasting_change_in_the_film_eV": 0.0}}}, "doubts": ["Some of these results are doubtful; see the notes after them."], "notes_on_the_results": {"doubts": ["At the highest top in cell 1, in r²SCAN, r²SCAN+rVV10, PBEsol, HSE06 and DD-PBE0, an electron lies in the film, away from the guest.", "At the highest top in cell 2, in r²SCAN, r²SCAN+rVV10, PBEsol and HSE06, an electron lies in the film, away from the guest.", "In the single step over the highest top in cell 2, one of the film's atoms moves 1.6 Å, and the guest only 0.2 Å. That may be what frees the guest, or a lower chain may avoid it."]}, "run_times": ["further relaxations at one charge, in r²SCAN at the searches' cutoff, in our DFT code, 2 runs (111 atoms): 206 to 303 s each on one H100.", "a stretch of the search for hops, in r²SCAN at the searches' cutoff, in our DFT code, 4 runs (111 atoms): 996 to 1,820 s each on one H100.", "searches for saddles and their ends with a learned potential, and not DFT, 4 runs (111 atoms): 523 to 627 s each on one shared H100.", "saddles from proposed paths, in r²SCAN at the searches' cutoff, in our DFT code, 2 runs (111 atoms): 584 to 791 s each on one H100.", "bands that could complete a lower chain, in r²SCAN at the searches' cutoff, in our DFT code (111 atoms): 133 s on one H100.", "single points in r²SCAN, with the search for lower states, in our DFT code, 7 runs (110 to 111 atoms): 211 to 1,070 s each on 8 vCPUs (AMD EPYC 9755).", "single points in r²SCAN, then r²SCAN+rVV10, then PBEsol, with the search for lower states, in our DFT code, 6 runs (111 atoms): 262 to 460 s each on 8 vCPUs (AMD EPYC 9755).", "single points in HSE06, then DD-PBE0, with the search for lower states, in our DFT code, 6 runs (111 atoms): 38 to 52 s each on one H100.", "relaxations of the film with the guest taken out, in r²SCAN at the searches' cutoff, in our DFT code, 2 runs (110 atoms): 226 to 232 s each on 4 vCPUs (AMD EPYC 9755)."]}